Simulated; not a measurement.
{"conductor": "Mo (bcc)", "boundary": "Σ3 (111)[1-10] symmetric tilt boundary", "disorientation_deg": 60.0, "guest": "S", "series": ["The resistance that guests add to the Σ3 (111)[1-10] symmetric tilt boundary of Mo (bcc)", "The resistance that S adds to conductors' grain boundaries"], "method": "Landauer transmission at zero bias between two semi-infinite perfect crystals, from plane-wave PAW DFT in our DFT code, in r²SCAN, PBEsol and LAK (the meta-GGA of Lebeda, Aschebrock and Kümmel), all on one structure. The junction's potential comes from a slab of 54 atoms, with about 15 Å or more of each crystal, k-points that span 38 Å or more, a Gaussian smearing of 0.1 eV and no search for lower electronic states. Each crystal's potential comes from a bulk run of its own. The plane waves fade out smoothly around 450 eV in r²SCAN, 300 eV in PBEsol and 570 eV in LAK. The conductance per area, G, is averaged over the electrons' energies at 300 K, with the atoms at rest, and is summed over 1,357 inequivalent k-points in r²SCAN, which the program refined. With G₁ and G₂ the perfect crystals' ballistic conductances, the specific resistance is 1/G − (1/G₁ + 1/G₂)/2, a formula that takes the arriving electrons' directions to be randomised. 1 fΩ m² is 10⁻¹⁵ Ω m². Those sizes and methods are of the cell with 5.82 guests per nm². The clean boundary has the same cutoffs, in its own repeat.", "structure_found_by": "The clean boundary is flat, ordered and at 0 K. 2,861 trials on interatomic potentials, ranked by the learned potential PET-MAD, proposed its forms. r²SCAN relaxed the best in a periodic bicrystal, whose boundaries are about 14 Å apart, and this is the lowest that ended soundly, or the simplest that ties with it. It was then set between two perfect crystals at r²SCAN's lattice, which were held at the offset of that bicrystal's grains, and r²SCAN relaxed the 19 Å between them again, in a slab with about 7 Å or more of each. At 1.45 guests per nm², a learned potential proposed the guest's sites, r²SCAN relaxed 7 of them, and the lowest sound one was taken. Each denser cell starts from that site in a smaller repeat, with no new search, so it needn't be the lowest form at its coverage, and whether it would form wasn't calculated. Every cell was relaxed as a bicrystal with guests at one of its two boundaries, whose grains could part and slide, and then between perfect crystals as the clean one was. The guests are an ordered array, and not a random one. The dilute guest had no moment over 0.1 μB, so no cell has spin.", "tests": "On 15 ordered grain boundaries in 11 conductors, 25 Å of each crystal in the slab changed the resistance by at most 0.5%. Relaxing a region about 10 Å thicker around each of those boundaries changed its resistance by at most 2%. As a second code, SIESTA with TBtrans repeated 200 of our smaller ordered boundaries in PBEsol, on the same structures and by the same formula. Of those, 95 had a guest, and 183 were drawn at random. It gave no result on 2 more. Our DFT code's whole resistance differed from SIESTA's by a median 1.3%, and by at most 20%. In seven null tests, in which the guest was the host's own atom in a shaken supercell, the resistance came within 1.5% of the clean boundary's, and our margin for a real change is twice that. Without the refined run, what the guests add in the main method moved by a median 0.2% of the clean boundary's resistance, and by at most 3%, in 51 cells of 19 cases. A null test at copper's coherent twin was then 3.6% off, so without that run the margin is 7% at a boundary that reflects under a tenth.", "lab_check": "We found no usable measurement of what a known amount of an impurity adds to a boundary's resistance. On elemental metals' clean boundaries this method missed its lab check, as in earlier studies, since real polycrystals resisted up to several times as much.", "doubts": ["Some of these results are doubtful; see the notes after them."], "the_dilute_site": {"about": "In r²SCAN, PBEsol and RPBE, on r²SCAN's structures, scaled to each method's lattice, at a fixed length and at 0 K. A negative energy favours the boundary over the guest's lowest site in the bulk. In 20 tests, twice the area moved such an energy by about 0.04 eV on average (3 to 6% of the mean size), and by 0.2 eV at most. The lab check above isn't of these energies.", "sort": "an added atom", "distance_from_the_boundary's_plane_A": 0.01, "segregation_energy_eV": {"r²SCAN": -2.29, "PBEsol": -2.0, "RPBE": -2.0}}, "by_coverage": [{"guests_per_nm2": 1.45, "guests'_spacing_along_their_rows_and_between_those_A": [8.9, 7.7], "doubts": ["Some of these results are doubtful; see the notes after them."], "results": {"r²SCAN": {"specific_resistance_fOhm_m2": 0.841, "conductance_per_fOhm_m2": 0.5997, "perfect_crystal's_ballistic_conductance_per_fOhm_m2": 1.21, "percent_of_channels_reflected": 50.5, "program's_estimate_of_the_k_sum's_error_in_the_conductance_percent": 0.8}, "PBEsol": {"specific_resistance_fOhm_m2": 0.808, "conductance_per_fOhm_m2": 0.6224, "perfect_crystal's_ballistic_conductance_per_fOhm_m2": 1.25, "percent_of_channels_reflected": 50.3, "program's_estimate_of_the_k_sum's_error_in_the_conductance_percent": 0.8}, "LAK": {"specific_resistance_fOhm_m2": 0.883, "conductance_per_fOhm_m2": 0.5736, "perfect_crystal's_ballistic_conductance_per_fOhm_m2": 1.16, "percent_of_channels_reflected": 50.6, "program's_estimate_of_the_k_sum's_error_in_the_conductance_percent": 0.9}}, "clean_boundary's_specific_resistance_fOhm_m2": {"r²SCAN": 0.787, "PBEsol": 0.772, "LAK": 0.807}, "added_resistance_fOhm_m2": {"r²SCAN": 0.055, "PBEsol": 0.036, "LAK": 0.075}, "added_as_percent_of_the_clean": {"r²SCAN": 7, "PBEsol": 5, "LAK": 9}, "agreement": "All 3 methods with a value have it raise the resistance, by 5% to 9%.", "in_r²SCAN": {"guest's_neighbours_within_1.25_times_its_shortest_bonds_A": {"Mo": [2.23, 2.23, 2.43, 2.43, 2.53, 2.53]}, "widening_over_the_clean_boundary_A": 0.19, "grains'_slide_from_the_start_A": 0.23, "largest_change_in_a_distance_under_3.5_A_from_the_start_A": 0.13, "guest's_Bader_charge_e": -1.18}, "notes_on_the_results": {"doubts": ["In r²SCAN and PBEsol and LAK this cell or the clean one lacks the second, refined self-consistent run, so their difference is less sure."]}}, {"guests_per_nm2": 2.91, "guests'_spacing_along_their_rows_and_between_those_A": [4.5, 7.7], "doubts": ["Some of these results are doubtful; see the notes after them."], "results": {"r²SCAN": {"specific_resistance_fOhm_m2": 0.98, "conductance_per_fOhm_m2": 0.5533, "perfect_crystal's_ballistic_conductance_per_fOhm_m2": 1.21, "percent_of_channels_reflected": 54.2, "program's_estimate_of_the_k_sum's_error_in_the_conductance_percent": 0.8}, "PBEsol": {"specific_resistance_fOhm_m2": 0.947, "conductance_per_fOhm_m2": 0.5728, "perfect_crystal's_ballistic_conductance_per_fOhm_m2": 1.25, "percent_of_channels_reflected": 54.2, "program's_estimate_of_the_k_sum's_error_in_the_conductance_percent": 0.8}, "LAK": {"specific_resistance_fOhm_m2": 1.03, "conductance_per_fOhm_m2": 0.5283, "perfect_crystal's_ballistic_conductance_per_fOhm_m2": 1.16, "percent_of_channels_reflected": 54.5, "program's_estimate_of_the_k_sum's_error_in_the_conductance_percent": 0.8}}, "clean_boundary's_specific_resistance_fOhm_m2": {"r²SCAN": 0.787, "PBEsol": 0.772, "LAK": 0.807}, "added_resistance_fOhm_m2": {"r²SCAN": 0.194, "PBEsol": 0.175, "LAK": 0.225}, "added_as_percent_of_the_clean": {"r²SCAN": 25, "PBEsol": 23, "LAK": 28}, "agreement": "All 3 methods with a value have it raise the resistance, by 23% to 28%.", "in_r²SCAN": {"guest's_neighbours_within_1.25_times_its_shortest_bonds_A": {"Mo": [2.27, 2.29, 2.33, 2.51, 2.55, 2.66, 2.71]}, "widening_over_the_clean_boundary_A": 0.31, "grains'_slide_from_the_start_A": 0.27, "largest_change_in_a_distance_under_3.5_A_from_the_start_A": 0.5, "guest's_Bader_charge_e": -1.18}, "notes_on_the_results": {"doubts": ["In r²SCAN and PBEsol and LAK this cell or the clean one lacks the second, refined self-consistent run, so their difference is less sure."]}}, {"guests_per_nm2": 5.82, "guests'_spacing_along_their_rows_and_between_those_A": [4.5, 3.9], "doubts": ["Some of these results are doubtful; see the notes after them."], "results": {"r²SCAN": {"specific_resistance_fOhm_m2": 1.3, "conductance_per_fOhm_m2": 0.4706, "perfect_crystal's_ballistic_conductance_per_fOhm_m2": 1.21, "percent_of_channels_reflected": 61.1, "program's_estimate_of_the_k_sum's_error_in_the_conductance_percent": 0.8}, "PBEsol": {"specific_resistance_fOhm_m2": 1.22, "conductance_per_fOhm_m2": 0.4957, "perfect_crystal's_ballistic_conductance_per_fOhm_m2": 1.25, "percent_of_channels_reflected": 60.3, "program's_estimate_of_the_k_sum's_error_in_the_conductance_percent": 0.8}, "LAK": {"specific_resistance_fOhm_m2": 1.41, "conductance_per_fOhm_m2": 0.4409, "perfect_crystal's_ballistic_conductance_per_fOhm_m2": 1.16, "percent_of_channels_reflected": 62.1, "program's_estimate_of_the_k_sum's_error_in_the_conductance_percent": 0.7}}, "clean_boundary's_specific_resistance_fOhm_m2": {"r²SCAN": 0.787, "PBEsol": 0.772, "LAK": 0.807}, "added_resistance_fOhm_m2": {"r²SCAN": 0.512, "PBEsol": 0.444, "LAK": 0.6}, "added_as_percent_of_the_clean": {"r²SCAN": 65, "PBEsol": 58, "LAK": 74}, "agreement": "All 3 methods with a value have it raise the resistance, by 58% to 74%.", "in_r²SCAN": {"guest's_neighbours_within_1.25_times_its_shortest_bonds_A": {"Mo": [2.37, 2.38, 2.4, 2.41, 2.41, 2.42]}, "widening_over_the_clean_boundary_A": 0.69, "grains'_slide_from_the_start_A": 1.02, "largest_change_in_a_distance_under_3.5_A_from_the_start_A": 1.43, "guest's_Bader_charge_e": -1.22}, "notes_on_the_results": {"doubts": ["From its start at the searched site the grains slid by 1.0 Å, and neighbours' distances changed by up to 1.4 Å. So the boundary has changed its form, and the added resistance includes that.", "In r²SCAN and PBEsol and LAK this cell or the clean one lacks the second, refined self-consistent run, so their difference is less sure.", "In the transmission's longer slab r²SCAN leaves a force of 0.11 eV/Å on a relaxed atom."]}}], "the_boundary": {"about": "In r²SCAN, for the clean boundary in the periodic bicrystal. A bond joins atoms within 3.8 Å. An atom is disturbed if its neighbours lie, as a root mean square, over a tenth of the shortest bond from their places in either grain.", "lattice_constants_A": [3.151, 3.151, 3.151], "energy_J_m2": 2.026, "excess_volume_A3_per_A2": 0.26, "repeat's_area_A2": 17.2, "the_boundary's_plane_is": "no mirror or glide plane", "disturbed_atoms_per_nm2": 29.1, "net_bonds_missing_per_nm2": 23.3, "shortest_distances_A": {"bicrystal": {"Mo–Mo": 2.44}, "bulk": {"Mo–Mo": 2.73}}}, "structure_at_5.82_guests_per_nm2": {"guest's_place_among_the_atoms_between_counted_from_0": 11, "repeat_in_the_plane_A": [[4.4559, 0.0, 0.0], [2.2279, 3.8589, 0.0]], "lower_crystal": {"fills_the_heights_below_A": 4.236, "vectors_A": [[2.2279, -3.8589, 0.0], [4.4559, 0.0, 0.0], [2.2279, -1.2863, 0.9096]], "atoms_A": [["Mo", 1.1, 0.612, 6.51]]}, "atoms_between_A": [["Mo", 5.556, 3.186, 4.695], ["Mo", 3.327, 1.9, 5.597], ["Mo", 1.101, 0.616, 6.501], ["Mo", 5.551, 3.187, 7.417], ["Mo", 3.328, 1.903, 8.334], ["Mo", 1.095, 0.616, 9.254], ["Mo", 5.557, 3.195, 10.133], ["Mo", 3.313, 1.901, 11.065], ["Mo", 1.121, 0.614, 11.968], ["Mo", 5.526, 3.159, 12.815], ["Mo", 3.452, 1.984, 13.791], ["S", 0.058, 0.017, 14.725], ["Mo", 1.135, 1.974, 15.619], ["Mo", 3.538, 3.142, 16.608], ["Mo", 3.483, 0.6, 17.459], ["Mo", 1.294, 1.888, 18.36], ["Mo", 3.504, 3.183, 19.292], ["Mo", 3.512, 0.605, 20.166], ["Mo", 1.277, 1.894, 21.098], ["Mo", 3.51, 3.181, 22.002], ["Mo", 3.505, 0.611, 22.926], ["Mo", 1.277, 1.896, 23.818]], "upper_crystal": {"fills_the_heights_above_A": 24.28, "vectors_A": [[-2.2279, 3.8589, 0.0], [-4.4559, 0.0, 0.0], [-2.2279, 1.2863, 0.9096]], "atoms_A": [["Mo", 5.732, 1.898, 21.096]]}}, "notes_on_the_results": {"doubts": ["The dilute search set a lower form aside, since the host changed in it or the guest left."]}, "run_times": ["r²SCAN relaxation between two leads, in our DFT code, 2 runs (37 to 38 atoms): 53 to 101 s each on 16 vCPUs (AMD EPYC).", "r²SCAN relaxation of a bicrystal and its third vector, in our DFT code (121 atoms): 150 s on 32 vCPUs (AMD EPYC).", "r²SCAN relaxation of a bicrystal and its third vector, in our DFT code (120 atoms): 15 s on one H200.", "r²SCAN relaxation between two leads, in our DFT code, 2 runs (75 to 149 atoms): 403 to 935 s each on 32 vCPUs (Intel Xeon).", "r²SCAN transmission in our DFT code, 2 runs (107 to 213 atoms): 132 to 447 s each on one H100.", "PBEsol transmission in our DFT code (213 atoms): 8,525 s on 32 vCPUs (AMD EPYC 9755).", "LAK transmission in our DFT code, in which at least one calculation stopped for want of memory (213 atoms): 1,128 s on 32 vCPUs (AMD EPYC 9755).", "LAK transmission in our DFT code, 2 runs (107 to 213 atoms): 140 to 436 s each on one H100.", "r²SCAN transmission in our DFT code, 2 runs (53 to 54 atoms): 721 to 782 s each on 16 vCPUs (AMD EPYC).", "PBEsol transmission in our DFT code, 2 runs (53 to 54 atoms): 603 to 684 s each on 16 vCPUs (AMD EPYC).", "LAK transmission in our DFT code, 2 runs (53 to 54 atoms): 1,014 to 1,828 s each on 16 vCPUs (AMD EPYC).", "r²SCAN relaxation of a bicrystal and its third vector, in our DFT code, 4 runs (30 to 61 atoms): 35 to 236 s each on 16 vCPUs (AMD EPYC).", "PBEsol transmission in our DFT code (107 atoms): 128 s on one H100."]}